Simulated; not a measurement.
{"formula": "CaNb2O(P4O13)(P2O7)", "space_group": "C2/m", "property": "spin–orbit splittings at the band edges", "method": {"name": "r²SCAN with spin–orbit coupling", "program": "dft", "known_error": "In our tests on 11 semiconductors with no atom heavier than tellurium, r²SCAN's split-off energies were typically 5% under the measured ones (in Carrier and Wei, arXiv:cond-mat/0403409), while its gaps are usually too narrow, and its spin splittings have had only one test against measurement (Sakano et al., arXiv:1205.3005)."}, "notes": ["The bands, and so the gap, were made self-consistent with spin–orbit coupling, with no atom moved.", "The crystal has an inversion, which with time reversal keeps every level twofold, so no band's spins are split.", "Coordinates of k are in the reciprocal axes of the conventional cell.", "The remaining notes are on the crystal's structure and ground state.", "The gap in r²SCAN is typically 20 to 30% too narrow, by our tests."], "structure": {"cell": {"a": 13.336, "b": 10.656, "c": 12.419, "beta": 96.1}, "sites": [["Ca", "4i", 0.2247, 0, 0.6363], ["Nb", "4g", 0, 0.2449, 0], ["Nb", "4i", 0.2862, 0, 0.3215], ["P", "4i", 0.1402, 0, 0.9091], ["P", "4i", 0.3431, 0, 0.0428], ["P", "8j", 0.0602, 0.2632, 0.6027], ["P", "8j", 0.1101, 0.2399, 0.2674], ["O", "4h", 0, 0.3302, 0.5], ["O", "4i", 0.1265, 0, 0.7897], ["O", "4i", 0.2593, 0, 0.9424], ["O", "4i", 0.2774, 0, 0.4589], ["O", "4i", 0.2971, 0, 0.1459], ["O", "8j", 0.0237, 0.1946, 0.3381], ["O", "8j", 0.0571, 0.2394, 0.1498], ["O", "8j", 0.0946, 0.3817, 0.9726], ["O", "8j", 0.0987, 0.116, 0.9647], ["O", "8j", 0.1018, 0.3692, 0.6756], ["O", "8j", 0.1308, 0.1688, 0.5689], ["O", "8j", 0.1506, 0.3639, 0.3005], ["O", "8j", 0.1845, 0.1317, 0.2778]], "relaxed_in": "r²SCAN", "starting_structure": "a measured one from the Crystallography Open Database"}, "values": {"r²SCAN_gap_without_the_coupling_eV": 2.98, "r²SCAN_gap_with_the_coupling_eV": 2.98, "valence_top_at": "zone-boundary point k = (0, 0, 0.5)", "conduction_bottom_at": "zone-boundary point k = (0, 0, 0.5)", "valence_spin_splitting_meV": 0, "valence_spin_splitting_coefficient_α_eV_Å": 0, "conduction_spin_splitting_meV": 0, "conduction_spin_splitting_coefficient_α_eV_Å": 0}, "ground_state": {"method": "r²SCAN", "program": "dft", "energy_above_hull_meV_per_atom": 0, "magnetic_order": "none"}, "notes_on_the_results": {"notes": ["Without the coupling, neither edge is a threefold level that lies clear of the other bands, so no split-off energy is given."]}, "run_times": {"this_property": ["r²SCAN+SOC single point with band energies (60 atoms, 16 k-points, with a search for the band edges over many further k-points): 75 s on 16 vCPUs (AMD EPYC)."]}}